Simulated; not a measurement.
{"formula": "CaYAg2", "space_group": "P4/mmm", "property": "optical response and colour of a metal", "method": {"name": "r²SCAN", "program": "dft", "known_error": "In our tests on 21 metals, its reflectance near 633 nm missed the measured one by 4 percentage points in the median, but by 19 to 28 in copper, TiN and AuAl₂, and in an earlier test by 38 in VN."}, "notes": ["The spectrum is that of independent particles, without local fields or spin–orbit coupling. The free electrons' damping isn't calculated, but taken as 0.1 eV. The transitions between bands are smeared by 0.1 eV, and their lifetimes, which would smooth peaks and dips, are left out.", "A reflectance is a flat surface's at normal incidence, and the colour is that of its mirror reflection in daylight. They and ε are means over polarisations. The film is free-standing and has that mean ε, and the sunlight is AM1.5G. The sphere is far smaller than the wavelength, and a value for a range is a mean over photon energy.", "r²SCAN puts the filled d bands of Ag too high, so any transitions from them begin too low, in a true metal by some tenths of an eV.", "The lowest plasmon is taken as the first energy at which ε₁ rises through zero with an ε₂ under 2, or under 5 if that zero is sharp. The strongest peak of energy loss can lie far higher. Over 8 eV ε₁ often grazes zero, so the plasmon can be many eV wide, and another zero could have counted. Its energy hasn't been tested against measurement."], "caution": "The crystal's structure or ground state is in some doubt; see the notes after the results.", "values": {"unscreened_plasma_energy_of_free_electrons_eV": 5.1, "least_unscreened_plasma_energy_over_polarisations_eV": 4.79, "polarisation_of_plasmon_and_onset": "none, as they are those of the mean ε", "lowest_plasmon_eV": 10.35, "interband_onset_eV": null, "reflectance_percent": {"450 nm": 42, "550 nm": 43, "633 nm": 50, "650 nm": 58}, "permittivity_at_633_nm": {"ε1": -3.0, "ε2": 4.7}, "interband_ε2": {"0.5 eV": 58, "0.75 eV": 44, "1 eV": 13, "1.25 eV": 10, "1.5 eV": 6.5, "2 eV": 4.8, "3 eV": 4.9, "5 eV": 3.5}, "plasmonic_quality_−ε1/ε2_at_633_nm": 0.64, "colour_CIELAB": {"L*": 72, "a*": 2, "b*": 2, "C*": 3}, "sunlight_absorbed_by_an_opaque_piece_percent": 35, "daylight_through_a_10_nm_film_percent": 51, "width_of_hyperbolic_range_eV": 0.0, "absorption_of_a_small_sphere_in_water_um2_per_um3": {"400 to 700 nm": 40, "700 to 1350 nm": 6.2}, "mean_interband_ε2_from_800_to_2500_nm": 24}, "structure": {"cell": {"a": 3.645, "c": 7.387}, "sites": [["Ca", "1a", 0, 0, 0], ["Y", "1b", 0, 0, 0.5], ["Ag", "2h", 0.5, 0.5, 0.2705]], "relaxed_in": "r²SCAN", "starting_structure": "a calculated one from the Alexandria database"}, "ground_state": {"method": "r²SCAN", "program": "dft", "energy_above_hull_meV_per_atom": 13, "magnetic_order": "none"}, "notes_on_the_results": {"notes": ["The free electrons' plasma energy is 5.10 eV (5.2 across c and 4.8 along c). The mean ε₁ first rises through zero at 3.22 eV, but with an ε₂ of 4.6 that is too damped to count as a plasmon. With such a loss a zero counts only if its width is under a fifth of its energy, and this one's width is 1.98 eV. The lowest zero that is sharp, or has little loss, is the plasmon at 10.35 eV.", "Up to 8 eV, the mean ε₂ of the transitions between bands has local peaks of 6.9 at 2.3 eV, 7.1 at 4.3 eV, 5.3 at 6.2 eV and 4.1 at 7.6 eV. It is already over 1 at 0.3 eV, the lowest energy that is looked at, so no onset is given. A clear window, in which it stays under 1 just above the plasmon, is looked for only where the plasmon lies under 5 eV.", "At 633 nm, depending on the polarisation, it reflects 52% across c and 45% along c, a contrast of 7 points.", "Between 0.5 and 5 eV, a small sphere of it in water absorbs with its most prominent peak at 4.88 eV, where its cross-section for each volume is 94 μm² per μm³ and ε is −1.2 + 4.0i for the polarisation that absorbs most. The sphere's plasmon needs ε₁ near −3.5 and a small ε₂.", "From 2.88 eV to 3.27 eV, ε₁ is negative for one polarisation and positive for another, and that is the widest of several such stretches. But to count as hyperbolic it has to be larger in size than ε₂ in both, and no such range is 0.05 eV wide. Within that stretch it comes nearest at 3.20 eV, where ε is −0.43 + 4.2i across c and 0.54 + 5.5i along c.", "The remaining notes are on the crystal's structure and ground state.", "Learned potentials relaxed some other structures of this formula and put them higher, and DFT didn't calculate them, so one may still be lower."]}, "run_times": {"this_property": ["r²SCAN single point with independent-particle optics (4 atoms, 576 k-points, 69 bands, k·p interpolation between the k-points): 46 s on 4 vCPUs (AMD EPYC)."]}}